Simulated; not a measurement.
{"formula": "CuFeCr2O7", "space_group": "P1", "property": "refractive index and optical absorption", "method": {"name": "r²SCAN+U by independent particles, moved to HSE06's gap, without excitons, local fields, phonons or spin–orbit coupling", "program": "dft", "known_error": "We have no test on magnets, and in our tests on 54 other crystals with direct gaps over 1.2 eV, it missed the refractive index measured below the gap by 3% on average."}, "notes": ["HSE06 can hold up moments and open a false gap in a compound that is really a metal, as many with one d electron or a mixed valence are.", "The onsets share the error of HSE06's gap. In our tests on 44 magnetic insulators of 3d metals, HSE06 missed the measured gap, mostly an edge of absorption, by 0.7 eV on average, and was usually too wide.", "Coordinates of k are in the reciprocal axes of the conventional cell.", "The remaining notes are on the crystal's structure and ground state.", "r²SCAN binds monovalent Cu in oxides too weakly against divalent Cu and the metal, by about 0.1 eV for each Cu atom in our test against measurement. So it makes Cu₂O unstable against CuO and Cu, though the real one is stable.", "r²SCAN+U can choose the wrong magnetic order, or give one to a crystal that really has none."], "caution": "Some of these results are doubtful; see the notes after them.", "values": {"refractive_index_at_long_wavelengths": 2.59, "electronic_permittivity": 6.72, "refractive_index_at_589_nm": 3.47, "refractive_index_at_589_nm_by_polarisation": {"at 42° from b": 3.04, "at 39° from c": 3.52, "at 48° from b": 3.83}, "birefringence_at_long_wavelengths": 0.241, "birefringence_at_589_nm": 0.789, "abbe_number": null, "onset_of_direct_absorption_at_1_per_μm_eV": 1.99, "onset_above_band_gap_eV": 0.21, "onset_of_direct_absorption_at_10_per_μm_eV": 2.05, "direct_absorption_at_589_nm_per_μm": 17, "efficiency_of_an_ideal_solar_cell_0.5_μm_thick_by_direct_absorption_percent": 20.1}, "structure": {"cell": {"a": 4.993, "b": 5.234, "c": 5.271, "alpha": 104.91, "beta": 98.45, "gamma": 99.49}, "sites": [["Cu", "1a", 0, 0, 0], ["Fe", "1a", 0.1008, 0.5935, 0.3609], ["Cr", "1a", 0.4999, 0.4486, 0.8901], ["Cr", "1a", 0.7007, -0.0187, 0.4343], ["O", "1a", 0.2481, 0.3395, 0.0473], ["O", "1a", 0.3629, 0.58, 0.6627], ["O", "1a", 0.35, 0.8715, 0.2829], ["O", "1a", 0.6377, 0.186, 0.7621], ["O", "1a", 0.7875, 0.6945, 0.107], ["O", "1a", 0.8808, 0.2235, 0.3152], ["O", "1a", 0.9219, 0.8282, 0.6168]], "relaxed_in": "r²SCAN+U (U = 2.5 eV on Fe and 1 eV on Cr)", "starting_structure": "a calculated one from the Open Quantum Materials Database"}, "ground_state": {"method": "r²SCAN+U", "program": "dft", "energy_above_hull_meV_per_atom": 90, "magnetic_order": "ferrimagnetic"}, "notes_on_the_results": {"notes": ["Every transition is moved up by 1.46 eV, which makes the least direct gap 1.99 eV, as in HSE06. The band gap in HSE06 is 1.78 eV, and without phonons nothing is absorbed between the two.", "The transition across r²SCAN+U's least direct gap, at the zone-boundary point k = (0.5, 0, −0.5), is weak: its Kane energy 2|p|²/m is 0.17 eV, as a mean over polarisations. No transition at that point up to 3.0 eV higher has a mean Kane energy of 1 eV. But absorption is strong just above that gap, so the transition across the least direct gap doesn't describe the edge.", "Some polarisation reaches 1 per μm at 1.99 eV, and at 2.07 eV all of them do, a spread of 0.08 eV. The first polarisation lies at 50° from b and the last at 34° from a, 88° apart.", "Up to 9 eV, the mean ε₂, smoothed by 0.1 eV, has peaks of 7.0 at 2.3 eV and 5.8 at 6.1 eV.", "Light of 589 nm lies above the direct gap, so the index there is the real part of a complex one, which we haven't tested and which can change fast with the wavelength. The mean index doesn't rise from 656 nm to 486, where it is 3.18 and 2.58, so it has no Abbe number.", "Sunlight (AM1.5G) offers 20.2 mA/cm² above the band gap of 1.78 eV, of which a film 500 nm thick on a mirror, with no reflection at its front, absorbs 14.8 by direct transitions. With only the radiative loss of a perfect absorber with that gap, a film's efficiency would be 20.1%. That is as uncertain as the absorption near the edge.", "The shift exceeds the gap that it corrects, so the strength of the absorption near the edge is uncertain. Where that absorption is strong, the index is uncertain too, even at long wavelengths. In a magnet one shift for all transitions is crude, and those within an ion's own shell, which colour many such crystals, are missing.", "The remaining notes are on the crystal's structure and ground state.", "The crystal's relaxation moved far from the starting structure.", "The crystal has moments on Cu, which has no U, and in our tests on such compounds the gap in r²SCAN+U was typically a third of HSE06's."]}, "run_times": {"this_property": ["HSE06 single point with band energies (11 atoms, 60 k-points, bands at 11 k-points, spin-polarised): 58 s on 16 vCPUs (AMD EPYC).", "r²SCAN+U single point with independent-particle optics (11 atoms, 336 k-points, 168-point k-mesh for the optics, 99 bands, k·p interpolation between the k-points, spin-polarised): 70 s on 16 vCPUs (AMD EPYC).", "r²SCAN+U single point with independent-particle optics (11 atoms, 336 k-points, 1 k-point for the optics, 30 empty bands, spin-polarised): 89 s on 16 vCPUs (AMD EPYC).", "Together these used 58 vCPU-minutes."]}}